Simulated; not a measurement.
{"formula": "LaGa6Al", "space_group": "P4/mmm", "property": "relaxed structure and formation energy", "method": {"name": "r²SCAN", "program": "dft", "known_error": "On alloys and other crystals with few anions or none in our tests, it missed measured formation enthalpies by 0.05 eV per atom and volumes by 1.5% on average. Its competing phases and elements may have used any of our builds. Put on one zero, their energies agreed within 0.13 meV per atom in nine of ten, but about one magnetic run in fifty ended in another state."}, "notes": ["A learned potential took the relaxation's first steps, and DFT finished it. No distortion of lower symmetry was looked for, except any that an order of spins or orbitals brings, so the crystal may be unstable against one.", "The hull is built from a list of measured and predicted phases of these elements, in the same method. Most of those were relaxed by a learned potential and then loosely by DFT, which in a few left the potential's cell as it was.", "The states at the Fermi level are averaged over about 0.1 eV.", "A label such as Ga1 counts that element's sites, in the structure's order.", "The formation energy is relative to double hcp La, α-Ga and fcc Al.", "Our list of phases has no other structure of this formula, so none was compared."], "values": {"formation_energy_eV_per_atom": -0.345, "energy_above_hull_meV_per_atom": 22, "cohesive_energy_eV_per_atom": 3.41, "band_gap_eV": 0.0, "states_at_fermi_level_per_eV_per_atom": 0.35, "unenhanced_sommerfeld_coefficient_mJ_per_K2_per_mol_of_atoms": 0.82, "density_g_per_cm3": 6.07, "volume_Å3_per_atom": 19.96, "magnetic_order": "none", "dimensions_of_bonding": 3, "is_polar": false, "nearest_neighbours_Å": {"Ga–Ga": 2.44, "Ga–Al": 2.67, "La–Ga": 3.33}, "neighbours": {"La": "16 Ga (8 at 3.33 and 8 at 3.52 Å) and 2 Al at 3.67 Å", "Ga1": "5 Ga (1 at 2.44 and 4 at 2.60 Å) and 4 La at 3.52 Å", "Ga2": "3 Ga (1 at 2.59 and 2 at 2.60 Å), 2 Al at 2.67 Å and 2 La at 3.33 Å [4 more Ga at 3.30 Å]", "Al": "8 Ga at 2.67 Å and 2 La at 3.67 Å"}, "lowest_mixture_of_other_formulas": [{"formula": "LaGa6", "space_group": "C2/m", "share_of_atoms": 0.875, "formation_energy_eV_per_atom": -0.419, "structure_is_from": "our own calculations"}, {"formula": "Al", "share_of_atoms": 0.125}], "energy_above_that_mixture_meV_per_atom": 22}, "structure": {"cell": {"a": 4.667, "c": 7.332}, "sites": [["La", "1a", 0, 0, 0], ["Ga", "2h", 0.5, 0.5, 0.1662], ["Ga", "4i", 0, 0.5, 0.3233], ["Al", "1b", 0, 0, 0.5]], "relaxed_in": "r²SCAN", "before_relaxation": {"source": "a calculated one from the Alexandria database", "space_group": "P4/mmm", "cell": {"a": 4.717, "c": 7.373}, "sites": [["La", "1a", 0, 0, 0], ["Ga", "2h", 0.5, 0.5, 0.1671], ["Ga", "4i", 0, 0.5, 0.322], ["Al", "1b", 0, 0, 0.5]]}}, "notes_on_the_results": {"notes": ["The relaxed crystal is itself among the listed phases, one from Alexandria.", "No moments survive from a start with parallel spins."]}, "run_times": {"relaxation_and_ground_state": ["The learned potential PET-MAD, first guess at the structure, which DFT may not use (8 atoms): 11 s on 4 vCPUs (Intel Xeon).", "r²SCAN single point, 4 runs (8 atoms): from 6 s (192 k-points, light settings) to 12 s (576 k-points) on 4 vCPUs (AMD EPYC), summing to 34 s.", "r²SCAN relaxation (8 atoms, 256 k-points, 6 steps): 15 s on 4 vCPUs (AMD EPYC).", "r²SCAN single point with band energies (8 atoms, 294 k-points, bands at 129 k-points): 11 s on 4 vCPUs (AMD EPYC).", "Together these used 4.7 vCPU-minutes."]}}